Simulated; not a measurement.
{"formula": "La2Ir2Ga", "space_group": "Immm", "property": "orbital make-up of the electronic states", "method": {"name": "r²SCAN, with Löwdin's projections of the states", "program": "our DFT code", "known_error": "In our tests on 61 crystals, our DFT code and VASP agreed within 0.05 eV on a centre and 1 point on a share nine times in ten, but another choice of orbitals often changes a share by 10 to 60% of itself, and typically moves a centre by 0.1 eV, or by 0.3 for an early metal's d and 0.7 for a metal's p."}, "notes": ["Our DFT code projects the states on free atoms' orbitals, made orthogonal by Löwdin's method, and our own script averages over energy, so counts and shares are approximate.", "A shell's centre is the mean energy of the middle 80% of its filled states, over all its element's atoms, and its marks are the means around their 10% and 90% points. Its count includes its share of the bonds, so a formally empty shell has one too.", "Energies are from the Fermi level, and states are counted down to −12 eV, or −17 for La 5d, Ga 4s and Ga 4p. A shell may have gaps between its marks, so its centre is a mean and needn't be a level. Weight in a distant band can pull a mark far out, and the centre too.", "Densities of states are of both spins, and are converged to about 5%, except beside narrow peaks and in dips. Those at the Fermi level are averaged over about 0.1 eV, so beside a steep edge they take in its tail.", "The rest of the states lies in shells that aren't named, such as most elements' outer s, or in no orbital, as between the atoms. Most metals' empty p shells aren't projected on, so their neighbours' counts and shares take in part of that weight.", "The d shell of La is wide enough to take in part of the neighbours' states, so its weight in the filled states and at the Fermi level can be too high.", "The f shell of La is empty in the free atom, so its count is mixed in from other states, and its weight in the filled states and at the Fermi level depends much on the projection.", "These states are calculated without spin–orbit coupling, which would split Ir 5d."], "values": {"filled_shells": {"La 5d": {"electrons_per_atom": 2.1, "centre_eV": -2.65, "lower_mark_eV": -5.6, "upper_mark_eV": -0.4}, "La 4f": {"electrons_per_atom": 0.2, "centre_eV": -1.99, "lower_mark_eV": -3.7, "upper_mark_eV": -0.3}, "Ir 5d": {"electrons_per_atom": 8.0, "centre_eV": -2.54, "lower_mark_eV": -3.9, "upper_mark_eV": -1.2}, "Ga 4s": {"electrons_per_atom": 1.2, "centre_eV": -7.0, "lower_mark_eV": -7.9, "upper_mark_eV": -2.2}, "Ga 4p": {"electrons_per_atom": 2.0, "centre_eV": -2.99, "lower_mark_eV": -5.0, "upper_mark_eV": -0.4}}, "states_at_the_fermi_level_per_eV_per_atom": 0.65, "mean_states_per_eV_per_atom_in_ranges_from_the_fermi_level": {"−1.5 to 0 eV": 0.66, "−0.3 to 0 eV": 0.63, "0 to 0.3 eV": 0.59, "0 to 1.5 eV": 0.73}, "shares_at_the_fermi_level_percent": {"La 5d": 35, "Ir 5d": 26, "Ga 4p": 21, "La 4f": 6, "Ga 4s": 2, "the rest": 11}, "states_at_the_fermi_level_per_eV_per_atom_of_its_element": {"La 5d": 0.56, "La 4f": 0.09, "Ir 5d": 0.42, "Ga 4s": 0.065, "Ga 4p": 0.68}}, "structure": {"cell": {"a": 4.275, "b": 5.921, "c": 8.78}, "sites": [["La", "4i", 0, 0, 0.3039], ["Ir", "4g", 0, 0.2507, 0], ["Ga", "2b", 0, 0.5, 0.5]], "relaxed_in": "r²SCAN", "starting_structure": "a calculated one from the Alexandria database"}, "ground_state": {"method": "r²SCAN", "program": "our DFT code", "energy_above_hull_meV_per_atom": 40, "magnetic_order": "none"}, "notes_on_the_results": {"notes": ["Within 1.5 eV of the Fermi level the density of states, per eV and atom and averaged over about 0.1 eV, is highest (0.95) at +0.95 eV. Within 1.5 eV of the Fermi level it is lowest (0.49) at +1.20 eV.", "The remaining notes are on the crystal's structure and ground state.", "The crystal lies 40 meV per atom above another structure of this formula, one from Alexandria in space group C2/c."]}, "run_times": {"this_property": ["Our DFT code, r²SCAN single point with density of states (5 atoms, 10×10×10 k-mesh, 19×19×19 k-mesh for the density of states): 52 s on 16 vCPUs (Intel Xeon)."]}}